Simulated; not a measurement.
{"material": "PtSSe on PtTeSe", "family": "stacked monolayers of transition-metal dichalcogenides", "design": {"first": "PtTeSe", "second": "PtSSe"}, "what": "The band offsets of one monolayer on another. The barrier for an electron is the second sheet's conduction edge less the first's, and for a hole the first's valence edge less the second's. Where a sheet's two faces are of different elements, the one named last faces the other sheet. A polar sheet's free structure may be given either way up. No sheet's stability was tested. Structures are Cartesian, in Å.", "method": "Each free sheet is relaxed in r²SCAN+rVV10 within its structure type, after a rough relaxation in PBEsol. Its band edges against the vacuum are HSE06's, with r²SCAN's shift by spin–orbit coupling. A slightly strained common cell, relaxed in r²SCAN+rVV10, adds the dipole that joining makes. It stands for a twisted or incommensurate stack, on which the spacing and binding depend. The sheets' mixing of states and screening of each other are left out, as are excitons, and an alloy is one ordered cell. All is in VASP, without spin polarisation.", "check_against_measurements": {"summary": "Five measured barriers for electrons, all between dichalcogenides of Mo, W or Pt, were missed by 0.07 eV on average, and the difference between two that share a sheet by 0.13 eV, against 0.29 for predicting no change. Three are differences of excitons' energies that neglect their binding, so are probably too small (Baranowski 2017, Catanzaro 2023, Zhao 2024), one is converted from a valence offset (Li 2021, with Goryca 2019's gaps), and the only one from tunnelling spectra was missed by 0.26 eV (Zhang 2025). No polar sheet, no sheet of Zr, Hf or Pd, and no gap or binding energy was checked.", "properties": {"barrier for electrons": {"bar": "missed, with only five measured junctions and four independent changes, where it asks for six of each (their error in a change was 0.13 eV, against 0.29 for predicting none)", "least_change_taken_as_resolved": "0.3 eV"}}, "failed": {"barrier for holes": "an error in a change of 1.12 eV, against a bar of 0.35 and 1.07 for predicting no change, mostly through three doubtful measurements among nine"}}, "first": {"name": "PtTeSe", "formula": "PtTeSe", "structure_type": "octahedra, like CdI₂", "edges_against_the_facing_vacuum_eV": {"r2SCAN": {"valence": -5.848, "conduction": -4.722}, "HSE06": {"valence": -5.997, "conduction": -4.565}, "HSE06_with_spin_orbit_shift": {"valence": -5.727, "conduction": -4.596}}, "edges_in_this_cell's_zone": ["Γ", "0.82 Å⁻¹ from Γ"], "gap_eV": 1.131, "least_direct_gap_eV": 1.656, "vacuum_rise_from_far_to_facing_side_eV": 0.883, "before_relaxing": {"symbols": ["Se", "Pt", "Te"], "cell": [[3.6608, 0.0, 0.0], [-1.8304, 3.170346, 0.0], [0.0, 0.0, 17.188142]], "positions": [[-0.0, 2.113564, 7.0], [0.0, 0.0, 8.444454], [1.8304, 1.056782, 10.188142]]}, "relaxed": {"symbols": ["Se", "Pt", "Te"], "cell": [[3.832608, 0.0, 0.0], [-1.916304, 3.319136, 0.0], [0.0, 0.0, 16.727501]], "positions": [[-0.0, 2.212757, 7.0], [-0.0, 0.0, 8.309944], [1.916304, 1.106379, 9.727501]]}}, "second": {"name": "PtSSe", "formula": "PtSeS", "structure_type": "octahedra, like CdI₂", "edges_against_the_facing_vacuum_eV": {"r2SCAN": {"valence": -5.9, "conduction": -4.115}, "HSE06": {"valence": -6.179, "conduction": -3.911}, "HSE06_with_spin_orbit_shift": {"valence": -6.042, "conduction": -3.931}}, "edges_in_this_cell's_zone": ["Γ", "0.45 Å⁻¹ from Γ"], "gap_eV": 2.111, "least_direct_gap_eV": 2.29, "vacuum_rise_from_far_to_facing_side_eV": -0.744, "before_relaxing": {"symbols": ["S", "Pt", "Se"], "cell": [[3.4463, 0.0, 0.0], [-1.72315, 2.984583, 0.0], [0.0, 0.0, 16.970596]], "positions": [[-0.0, 1.989722, 7.0], [0.0, 0.0, 8.359818], [1.72315, 0.994861, 9.970596]]}, "relaxed": {"symbols": ["S", "Pt", "Se"], "cell": [[3.606292, 0.0, 0.0], [-1.803146, 3.12314, 0.0], [0.0, 0.0, 16.576884]], "positions": [[-0.0, 2.082093, 7.0], [-0.0, 0.0, 8.224162], [1.803146, 1.041047, 9.576884]]}}, "alignment": "type I, with both carriers lowest in PtTeSe", "barriers_from_first_into_second_eV": {"electron": 0.546, "hole": 0.433}, "stack": {"principal_strains": [[-0.0103, -0.0103], [0.0106, 0.0106]], "spacing_A": 3.385, "rigid_binding_meV_per_A2": 15.29, "rise_of_second_sheet_by_the_dipole_eV": -0.119, "before_relaxing": {"symbols": ["Se", "Pt", "Te", "Se", "Pt", "Te", "Se", "Pt", "Te", "Se", "Pt", "Te", "Se", "Pt", "Te", "Se", "Pt", "Te", "Se", "Pt", "Te", "Se", "Pt", "Te", "Se", "Pt", "Te", "Se", "Pt", "Te", "Se", "Pt", "Te", "Se", "Pt", "Te", "S", "Pt", "Se", "S", "Pt", "Se", "S", "Pt", "Se", "S", "Pt", "Se", "S", "Pt", "Se", "S", "Pt", "Se", "S", "Pt", "Se", "S", "Pt", "Se", "S", "Pt", "Se", "S", "Pt", "Se", "S", "Pt", "Se", "S", "Pt", "Se", "S", "Pt", "Se"], "cell": [[13.14032, 0.0, 0.0], [6.570159, 11.379851, 0.0], [0.0, 0.0, 22.580385]], "positions": [[5.475133, 5.689926, 9.727501], [3.28508, 5.689926, 8.417557], [4.380107, 3.793284, 7.0], [8.760213, 7.586567, 9.727501], [6.57016, 7.586567, 8.417557], [7.665187, 5.689926, 7.0], [12.045293, 9.483209, 9.727501], [9.85524, 9.483209, 8.417557], [10.950267, 7.586567, 7.0], [2.190053, 0.0, 9.727501], [0.0, 0.0, 8.417557], [7.665186, 9.483209, 7.0], [5.475133, 1.896642, 9.727501], [3.28508, 1.896642, 8.417557], [4.380107, -0.0, 7.0], [8.760213, 3.793284, 9.727501], [6.57016, 3.793284, 8.417557], [7.665187, 1.896642, 7.0], [12.045293, 5.689926, 9.727501], [9.85524, 5.689926, 8.417557], [10.950267, 3.793284, 7.0], [15.330373, 7.586567, 9.727501], [13.14032, 7.586567, 8.417557], [14.235347, 5.689926, 7.0], [5.475132, 9.483209, 9.727501], [16.4254, 9.483209, 8.417557], [4.380107, 7.586567, 7.0], [8.760213, 0.0, 9.727501], [6.57016, 0.0, 8.417557], [14.235347, 9.483209, 7.0], [12.045293, 1.896642, 9.727501], [9.85524, 1.896642, 8.417557], [10.950267, -0.0, 7.0], [2.190053, 3.793284, 9.727501], [13.14032, 3.793284, 8.417557], [1.095027, 1.896642, 7.0], [14.966511, 9.215523, 15.580385], [16.482701, 10.674478, 14.356223], [14.461113, 11.25806, 13.003501], [13.955717, 5.71403, 15.580385], [15.471908, 7.172985, 14.356223], [13.45032, 7.756567, 13.003501], [12.944924, 2.212538, 15.580385], [14.461114, 3.671493, 14.356223], [12.439526, 4.255075, 13.003501], [11.428732, 8.34015, 15.580385], [12.944923, 9.799105, 14.356223], [10.923335, 10.382687, 13.003501], [10.417939, 4.838657, 15.580385], [11.934129, 6.297612, 14.356223], [9.912541, 6.881194, 13.003501], [9.407145, 1.337164, 15.580385], [10.923335, 2.796119, 14.356223], [8.901747, 3.379701, 13.003501], [7.890954, 7.464777, 15.580385], [9.407144, 8.923732, 14.356223], [7.385556, 9.507313, 13.003501], [6.88016, 3.963284, 15.580385], [8.396351, 5.422239, 14.356223], [6.374763, 6.005821, 13.003501], [5.869367, 0.461791, 15.580385], [7.385557, 1.920746, 14.356223], [5.363969, 2.504328, 13.003501], [4.353175, 6.589403, 15.580385], [5.869366, 8.048358, 14.356223], [16.988098, 8.63194, 13.003501], [3.342382, 3.087911, 15.580385], [4.858572, 4.546866, 14.356223], [15.977304, 5.130448, 13.003501], [8.901747, 10.966269, 15.580385], [3.847778, 1.045373, 14.356223], [1.82619, 1.628955, 13.003501], [18.504289, 10.090896, 15.580385], [0.31, 0.17, 14.356223], [11.428732, 0.753582, 13.003501]]}, "relaxed": {"symbols": ["Se", "Pt", "Te", "Se", "Pt", "Te", "Se", "Pt", "Te", "Se", "Pt", "Te", "Se", "Pt", "Te", "Se", "Pt", "Te", "Se", "Pt", "Te", "Se", "Pt", "Te", "Se", "Pt", "Te", "Se", "Pt", "Te", "Se", "Pt", "Te", "Se", "Pt", "Te", "S", "Pt", "Se", "S", "Pt", "Se", "S", "Pt", "Se", "S", "Pt", "Se", "S", "Pt", "Se", "S", "Pt", "Se", "S", "Pt", "Se", "S", "Pt", "Se", "S", "Pt", "Se", "S", "Pt", "Se", "S", "Pt", "Se", "S", "Pt", "Se", "S", "Pt", "Se"], "cell": [[13.14032, 0.0, 0.0], [6.570159, 11.379851, 0.0], [0.0, 0.0, 22.697532]], "positions": [[5.465899, 5.688194, 9.771484], [3.283937, 5.689674, 8.447725], [4.37767, 3.792612, 7.003388], [8.755611, 7.588084, 9.77723], [6.570044, 7.587737, 8.449502], [7.664428, 5.691212, 7.004767], [12.049725, 9.478091, 9.777303], [9.85492, 9.483873, 8.450372], [10.951957, 7.588492, 7.002448], [2.191745, -0.003203, 9.780826], [0.000461, -0.000565, 8.452084], [7.665405, 9.483117, 7.00685], [5.476723, 1.889163, 9.766323], [3.283265, 1.895539, 8.448484], [4.379994, -0.000882, 7.005031], [8.759147, 3.798954, 9.763707], [6.56925, 3.793564, 8.445143], [7.666035, 1.896266, 7.004581], [12.04607, 5.694615, 9.777468], [9.855771, 5.692307, 8.446613], [10.951322, 3.795212, 7.003214], [15.329492, 7.585095, 9.77955], [13.140766, 7.586721, 8.448205], [14.234145, 5.690416, 7.0], [18.613962, 9.484504, 9.780788], [16.426836, 9.482173, 8.448685], [4.379344, 7.585637, 7.003046], [8.767562, 0.000445, 9.770044], [6.570362, -0.001431, 8.445894], [14.237261, 9.480858, 7.001544], [12.049255, 1.90371, 9.776625], [9.856836, 1.89658, 8.446485], [10.950996, -0.000754, 7.005461], [15.328595, 3.791787, 9.777545], [13.140239, 3.793459, 8.448509], [1.094107, 1.89736, 7.005056], [14.963731, 9.214668, 15.696459], [16.483018, 10.674298, 14.48888], [14.453535, 11.255269, 13.166018], [13.95743, 5.714541, 15.696516], [15.470482, 7.173235, 14.48806], [13.448527, 7.755096, 13.154605], [12.948365, 2.211324, 15.695404], [14.462195, 3.67117, 14.488558], [12.441867, 4.252217, 13.158055], [11.4282, 8.337654, 15.696698], [12.943414, 9.797824, 14.489573], [10.920666, 10.385443, 13.157918], [10.420829, 4.836446, 15.697443], [11.934621, 6.296508, 14.489047], [9.918896, 6.878055, 13.15913], [9.407634, 1.336956, 15.695591], [10.925821, 2.794835, 14.49142], [8.904244, 3.375397, 13.172993], [7.890963, 7.465215, 15.695721], [9.407214, 8.923646, 14.487196], [7.387387, 9.506983, 13.153309], [6.879598, 3.964958, 15.697532], [8.397181, 5.42242, 14.49304], [6.381065, 6.008114, 13.165012], [5.866482, 0.459987, 15.695408], [7.383714, 1.920287, 14.495274], [5.361915, 2.511989, 13.169982], [4.352295, 6.593331, 15.696273], [5.869272, 8.050114, 14.487775], [16.985805, 8.629184, 13.155965], [3.34374, 3.089528, 15.696078], [4.857311, 4.549068, 14.492272], [15.977907, 5.13535, 13.157451], [8.900858, 10.96603, 15.694411], [3.846236, 1.045388, 14.489216], [1.825688, 1.633318, 13.155144], [18.502966, 10.092053, 15.694216], [0.31102, 0.16995, 14.485674], [11.425722, 0.748472, 13.158686]]}}, "run_times": ["r²SCAN+rVV10 relaxation of a free sheet in VASP, on 8×8 k-points (3 atoms): 278 s on 16 vCPUs (AMD EPYC).", "r²SCAN and HSE06 bands of a free sheet in VASP, on 12×12 k-points (3 atoms): 87 s on 16 vCPUs (Intel Xeon).", "r²SCAN bands of a free sheet with spin–orbit coupling in VASP, on 24×24 k-points (3 atoms): 518 s on 16 vCPUs (AMD EPYC).", "r²SCAN+rVV10 relaxation of a free sheet in VASP, on 9×9 k-points (3 atoms): 334 s on 16 vCPUs (Intel Xeon).", "r²SCAN and HSE06 bands of a free sheet in VASP, on 18×18 k-points (3 atoms): 274 s on 16 vCPUs (AMD EPYC).", "r²SCAN bands of a free sheet with spin–orbit coupling in VASP, on 36×36 k-points (3 atoms): 374 s on 16 vCPUs (Intel Xeon).", "r²SCAN+rVV10 search for the stack's spacing in VASP, on 2×2 k-points (75 atoms): 1,140 s on 60 vCPUs (Intel Xeon).", "r²SCAN+rVV10 relaxation of the stack in VASP, on 2×2 k-points (75 atoms): 990 s on 60 vCPUs (Intel Xeon).", "r²SCAN+rVV10 energy and dipole of the stack in VASP, on 2×2 k-points (75 atoms): 686 s on 60 vCPUs (Intel Xeon).", "r²SCAN+rVV10 energy and dipole of the stack's lower sheet in VASP, on 2×2 k-points (36 atoms): 289 s on 60 vCPUs (AMD EPYC).", "r²SCAN+rVV10 energy and dipole of the stack's upper sheet in VASP, on 2×2 k-points (39 atoms): 922 s on 60 vCPUs (Intel Xeon)."]}